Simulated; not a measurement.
{"formula": "LiAgPuBr6", "space_group": "P-31c", "property": "effective masses", "method": {"name": "r²SCAN+rVV10 without spin–orbit coupling or phonons, as the bare bands' conductivity masses, averaged over each edge's carriers at 300 K", "program": "The DFT code and BoltzTraP2 26.3.1"}, "notes": ["A carrier's mass is the harmonic mean over directions.", "The distance to the next band is the least at one k-point, among the states within 0.1 eV of the edge.", "A density-of-states mass is that of one band with both spins which would hold as many carriers.", "The moments are held in their order, which a real crystal may have lost at 300 K. Another order, even of nearly the same energy, can halve or double a heavy mass.", "In reality an actinide's 5f bands are much changed by spin–orbit coupling and by correlation, which are left out, so the figures for any edge that is made of them are only a rough guide.", "The remaining notes are on the crystal's structure and ground state.", "A partly filled 5f shell has several states in r²SCAN, and a calculation can end in one that is up to 0.1 eV per atom above the lowest, with another gap and another ranking of the magnetic orders.", "r²SCAN puts the filled 5f levels of plutonium too high and the empty ones too low, so the real gap may be much wider than r²SCAN's, as it was by 1.5 to 2 eV in our tests of three dioxides.", "r²SCAN+rVV10 can choose the wrong magnetic order, or give one to a crystal that really has none."], "caution": "Some of these results are doubtful; see the notes after them.", "structure": {"cell": {"a": 6.81, "c": 12.769}, "sites": [["Li", "2c", "1/3", "2/3", 0.25], ["Ag", "2b", 0, 0, 0], ["Pu", "2d", "2/3", "1/3", 0.25], ["Br", "12i", 0.0035, 0.3472, 0.1246]], "relaxed_in": "r²SCAN+rVV10", "starting_structure": "a calculated one from the Alexandria database"}, "values": {"electron_mass_mₑ": 10, "electron_masses_by_direction_mₑ": {"in the ab plane": 23, "along c": 4.9}, "electron_density_of_states_mass_mₑ": 6.3, "effective_density_of_conduction_states_at_300_K_per_cm3": 4e+20, "conduction_bottom_at": "Γ", "distance_to_the_next_conduction_band_of_its_spin_eV": 0.0, "distance_to_the_conduction_bottom_of_the_other_spin_eV": 1.3, "hole_mass_mₑ": 3.5, "hole_masses_by_direction_mₑ": {"in the ab plane": 3.4, "along c": 3.7}, "hole_density_of_states_mass_mₑ": 4.1, "effective_density_of_valence_states_at_300_K_per_cm3": 2.1e+20, "valence_top_at": "M", "distance_to_the_next_valence_band_of_its_spin_eV": 0.0, "distance_to_the_valence_top_of_the_other_spin_eV": 0.11}, "ground_state": {"method": "r²SCAN+rVV10", "program": "dft", "energy_above_hull_meV_per_atom": 10, "magnetic_order": "ferromagnetic"}, "notes_on_the_results": {"notes": ["The gap of these bands, 0.54 eV, is well under HSE06's, 1.50, so their edges may be other states than the real ones, or have other shapes.", "The remaining notes are on the crystal's structure and ground state.", "The ground state's moments on plutonium are the spins alone, without the orbital moments that spin–orbit coupling brings. The real moments on plutonium, and their order, may be quite different, or they may vanish."], "on_the_method": {"known_error": "We have no test on magnets or on bands as narrow as its electrons' and holes', whose masses depend strongly on the functional, and whose real carriers often hop as small polarons."}}, "run_times": {"this_property": ["r²SCAN+rVV10 single point with band energies, 5 runs (18 atoms, 96 k-points, spin-polarised): from 61 s (bands at 24 k-points) to 6.5 min (bands at 320 k-points) on 16 vCPUs (Intel Xeon), summing to 17 min.", "BoltzTraP2, band interpolation and Boltzmann transport (18 atoms, 16 bands, 354 irreducible k-points): 8 s on 4 vCPUs (Intel Xeon).", "Together these used 4.5 vCPU-hours."]}}